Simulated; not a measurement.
{"formula": "Sr3HfRuO7", "space_group": "I4mm", "property": "shifts of the vibrations at Γ with pressure", "method": {"name": "harmonic modes at Γ, from force constants by displacements in r²SCAN, in cells with 2% less and more volume, with the shape and atoms relaxed, in the same magnetic order", "program": "The DFT code, with our own scripts for the modes and their slopes", "known_error": "In our only test on a metal, Sb, the slope was nearly twice the measured one, while in 14 insulators without moments, half of 62 measured slopes, all under 10 cm⁻¹ per GPa, were met within 0.4."}, "notes": ["A Grüneisen parameter is −d ln ν/d ln V, and a slope is that times the frequency over the bulk modulus, both at zero pressure and 0 K.", "In our tests, two codes' Grüneisen parameters differed by up to 0.15 for lines above 170 cm⁻¹, and mostly by up to 0.4 for those from 90 to 150, and none under 90 was compared. For a line near 90 cm⁻¹ that pressure softens fast, they were −5.9 and −4.4.", "In our tests on 20 non-magnetic metals in r²SCAN, 1.5 times the k-points along each axis changed the highest line's Grüneisen parameter by 3% or less in 18, and by 10 and 14% in the other two.", "The magnetic order lowers the symmetry, and so splits some lines. Their means are given.", "The k-points can move a metal's low modes far: in our tests a denser mesh raised one by half in one metal, and made a large imaginary one real in another.", "Wavevectors q are in the reciprocal axes of the conventional cell.", "The values leave out spin–orbit coupling.", "The remaining notes are on the crystal's structure and ground state.", "Without a U, r²SCAN can turn an insulating oxide or halide with moments into a metal.", "The magnetic orders were compared without spin–orbit coupling, which is strong on Ru, and can change which is lowest.", "r²SCAN can give a metal moments that are too large, or that the real one lacks, and can choose the wrong order."], "caution": "Some of these results are doubtful; see the notes after them.", "values": {"highest_mode_slope_cm-1_per_GPa": 7.0, "highest_mode_gruneisen_parameter": 1.46, "least_gruneisen_parameter_of_modes_from_50_cm-1": -1.8, "modes": [{"frequency_cm-1": 71, "symmetry": "E", "allowed_in": "Raman and infrared", "gruneisen_parameter": 3.2, "slope_cm-1_per_GPa": 1.5, "kinetic_energy_and_motion": "Sr 77%"}, {"frequency_cm-1": 75, "symmetry": "E", "allowed_in": "Raman and infrared", "gruneisen_parameter": 2.5, "slope_cm-1_per_GPa": 1.3, "kinetic_energy_and_motion": "Sr 72%"}, {"frequency_cm-1": 98, "symmetry": "E", "allowed_in": "Raman and infrared", "gruneisen_parameter": 4.1, "slope_cm-1_per_GPa": 2.7, "kinetic_energy_and_motion": "Sr 55%, O 25%, Hf 19%"}, {"frequency_cm-1": 117, "symmetry": "E", "allowed_in": "Raman and infrared", "gruneisen_parameter": 3.0, "slope_cm-1_per_GPa": 2.4, "kinetic_energy_and_motion": "Sr 41%, Ru 30%, O 25%"}, {"frequency_cm-1": 129, "symmetry": "A1", "allowed_in": "Raman and infrared", "gruneisen_parameter": 3.1, "slope_cm-1_per_GPa": 2.6, "kinetic_energy_and_motion": "Sr 66%, Hf 22%"}, {"frequency_cm-1": 164, "symmetry": "B1", "allowed_in": "Raman", "gruneisen_parameter": -1.8, "slope_cm-1_per_GPa": -2.0, "kinetic_energy_and_motion": "O 100%"}, {"frequency_cm-1": 166, "symmetry": "A1", "allowed_in": "Raman and infrared", "gruneisen_parameter": 2.0, "slope_cm-1_per_GPa": 2.2, "kinetic_energy_and_motion": "Sr 61%, Hf 22%"}, {"frequency_cm-1": 166, "symmetry": "E", "allowed_in": "Raman and infrared", "gruneisen_parameter": -1.6, "slope_cm-1_per_GPa": -1.8, "kinetic_energy_and_motion": "O 84%"}, {"frequency_cm-1": 178, "symmetry": "A1", "allowed_in": "Raman and infrared", "gruneisen_parameter": 2.61, "slope_cm-1_per_GPa": 3.1, "kinetic_energy_and_motion": "Sr 54%, Ru 24%, O 19%"}, {"frequency_cm-1": 184, "symmetry": "A1", "allowed_in": "Raman and infrared", "gruneisen_parameter": 1.9, "slope_cm-1_per_GPa": 2.3, "kinetic_energy_and_motion": "Sr 72%"}, {"frequency_cm-1": 203, "symmetry": "E", "allowed_in": "Raman and infrared", "gruneisen_parameter": 0.24, "slope_cm-1_per_GPa": 0.3, "kinetic_energy_and_motion": "O 84%"}, {"frequency_cm-1": 224, "symmetry": "E", "allowed_in": "Raman and infrared", "gruneisen_parameter": 0.34, "slope_cm-1_per_GPa": 0.5, "kinetic_energy_and_motion": "O 85%"}, {"frequency_cm-1": 247, "symmetry": "E", "allowed_in": "Raman and infrared", "gruneisen_parameter": 1.51, "slope_cm-1_per_GPa": 2.5, "kinetic_energy_and_motion": "O 95%"}, {"frequency_cm-1": 277, "symmetry": "A1", "allowed_in": "Raman and infrared", "gruneisen_parameter": 0.0, "slope_cm-1_per_GPa": 0.0, "kinetic_energy_and_motion": "O 70%"}, {"frequency_cm-1": 278, "symmetry": "B1", "allowed_in": "Raman", "gruneisen_parameter": 1.3, "slope_cm-1_per_GPa": 2.4, "kinetic_energy_and_motion": "O 100%"}, {"frequency_cm-1": 292, "symmetry": "E", "allowed_in": "Raman and infrared", "gruneisen_parameter": 1.03, "slope_cm-1_per_GPa": 2.0, "kinetic_energy_and_motion": "O 72%, Ru 27%"}, {"frequency_cm-1": 386, "symmetry": "A1", "allowed_in": "Raman and infrared", "gruneisen_parameter": 0.76, "slope_cm-1_per_GPa": 2.0, "kinetic_energy_and_motion": "O 83%"}, {"frequency_cm-1": 493, "symmetry": "E", "allowed_in": "Raman and infrared", "gruneisen_parameter": 2.95, "slope_cm-1_per_GPa": 9.7, "kinetic_energy_and_motion": "O 95%; stretches Ru–O"}, {"frequency_cm-1": 515, "symmetry": "A1", "allowed_in": "Raman and infrared", "gruneisen_parameter": 1.92, "slope_cm-1_per_GPa": 6.6, "kinetic_energy_and_motion": "O 96%; stretches Hf–O"}, {"frequency_cm-1": 609, "symmetry": "A1", "allowed_in": "Raman and infrared", "gruneisen_parameter": 1.31, "slope_cm-1_per_GPa": 5.3, "kinetic_energy_and_motion": "O 92%; stretches Ru–O"}, {"frequency_cm-1": 673, "symmetry": "E", "allowed_in": "Raman and infrared", "gruneisen_parameter": 2.06, "slope_cm-1_per_GPa": 9.2, "kinetic_energy_and_motion": "O 97%; stretches Hf–O"}, {"frequency_cm-1": 720, "symmetry": "A1", "allowed_in": "Raman and infrared", "gruneisen_parameter": 1.46, "slope_cm-1_per_GPa": 7.0, "kinetic_energy_and_motion": "O 97%; stretches Hf–O and Ru–O"}], "bulk_modulus_GPa": 150, "percent_change_of_axes_for_1_percent_of_volume": {"a": 0.32, "c": 0.35}}, "structure": {"cell": {"a": 4.024, "c": 20.653}, "sites": [["Sr", "2a", 0, 0, 0], ["Sr", "2a", 0, 0, 0.1782], ["Sr", "2a", 0, 0, 0.3708], ["Hf", "2a", 0, 0, 0.7814], ["Ru", "2a", 0, 0, 0.5836], ["O", "2a", 0, 0, 0.4873], ["O", "2a", 0, 0, 0.6801], ["O", "2a", 0, 0, 0.8821], ["O", "4b", 0, 0.5, 0.0855], ["O", "4b", 0, 0.5, 0.28]], "relaxed_in": "r²SCAN", "starting_structure": "a calculated one, made by putting other elements into a structure from the Materials Project or the Crystallography Open Database and relaxing it with the learned potential PET-OMat"}, "ground_state": {"method": "r²SCAN", "program": "dft", "energy_above_hull_meV_per_atom": 44, "magnetic_order": "ferromagnetic", "kind_of_order_is_decided_in_this_method": false}, "notes_on_the_results": {"notes": ["If it's really a metal, free electrons largely hide the infrared lines.", "Its harmonic spectrum, by frozen waves, has a mode of 173i cm⁻¹ at q = (1/2, 1/2, 1/2), so the crystal may distort at 0 K, and all of this is for the undistorted structure. r²SCAN can invent an imaginary mode in a magnetic metal: in our test it gave a stable ferromagnet (hcp Co) a large one, in two programs.", "The remaining notes are on the crystal's structure and ground state.", "The magnetic order is undecided, since the lowest states are too close to rank with confidence."]}, "run_times": {"this_property": ["r²SCAN relaxation in a fixed cell, 8 runs (12 atoms, 560 k-points, spin-polarised): from 45 s (3 steps) to 4.2 min (5 steps) on 16 vCPUs (AMD EPYC), summing to 12 min.", "r²SCAN finite-difference Γ-point phonons with their ground state, 3 runs (12 atoms, 560 k-points, spin-polarised): 38 to 45 min each on 16 vCPUs (Intel Xeon), summing to 2.1 h.", "Together these used 36 vCPU-hours."]}}